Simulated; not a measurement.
{"formula": "Ti2Pt8Si", "space_group": "Immm", "property": "orbital make-up of the electronic states", "method": {"name": "r²SCAN, with Löwdin's projections of the states", "program": "our DFT code", "known_error": "In our tests on 61 crystals, our DFT code and VASP agreed within 0.05 eV on a centre and 1 point on a share nine times in ten, but another choice of orbitals often changes a share by 10 to 60% of itself, and typically moves a centre by 0.1 eV, or by 0.3 for an early metal's d and 0.7 for a metal's p."}, "notes": ["Our DFT code projects the states on free atoms' orbitals, made orthogonal by Löwdin's method, and our own script averages over energy, so counts and shares are approximate.", "A shell's centre is the mean energy of the middle 80% of its filled states, over all its element's atoms, and its marks are the means around their 10% and 90% points. Its count includes its share of the bonds, so a formally empty shell has one too.", "Energies are from the Fermi level, and states are counted down to −12 eV, or −17 for Ti 3d and Si 3p. A shell may have gaps between its marks, so its centre is a mean and needn't be a level. Weight in a distant band can pull a mark far out, and the centre too.", "Densities of states are of both spins, and are converged to about 5%, except beside narrow peaks and in dips. Those at the Fermi level are averaged over about 0.1 eV, so beside a steep edge they take in its tail.", "The rest of the states lies in shells that aren't named, such as most elements' outer s, or in no orbital, as between the atoms. Most metals' empty p shells aren't projected on, so their neighbours' counts and shares take in part of that weight.", "These states are calculated without spin–orbit coupling, which would split Pt 5d."], "values": {"filled_shells": {"Ti 3d": {"electrons_per_atom": 2.8, "centre_eV": -2.85, "lower_mark_eV": -5.9, "upper_mark_eV": -0.6}, "Pt 5d": {"electrons_per_atom": 9.0, "centre_eV": -3.74, "lower_mark_eV": -6.2, "upper_mark_eV": -1.3}, "Si 3p": {"electrons_per_atom": 2.9, "centre_eV": -5.31, "lower_mark_eV": -7.9, "upper_mark_eV": -1.2}}, "states_at_the_fermi_level_per_eV_per_atom": 0.23, "mean_states_per_eV_per_atom_in_ranges_from_the_fermi_level": {"−1.5 to 0 eV": 0.69, "−0.3 to 0 eV": 0.31, "0 to 0.3 eV": 0.37, "0 to 1.5 eV": 0.64}, "shares_at_the_fermi_level_percent": {"Pt 5d": 56, "Ti 3d": 18, "Si 3p": 3, "the rest": 23}, "states_at_the_fermi_level_per_eV_per_atom_of_its_element": {"Ti 3d": 0.23, "Pt 5d": 0.18, "Si 3p": 0.082}}, "structure": {"cell": {"a": 4.439, "b": 5.624, "c": 13.446}, "sites": [["Ti", "4i", 0, 0, 0.1879], ["Pt", "4g", 0, 0.2453, 0], ["Pt", "4j", 0.5, 0, 0.3128], ["Pt", "8l", 0, 0.2588, 0.3651], ["Si", "2c", 0.5, 0.5, 0]], "relaxed_in": "r²SCAN", "starting_structure": "a calculated one from the Alexandria database"}, "ground_state": {"method": "r²SCAN", "program": "our DFT code", "energy_above_hull_meV_per_atom": 97, "magnetic_order": "none"}, "notes_on_the_results": {"notes": ["Within 1.5 eV of the Fermi level the density of states, per eV and atom and averaged over about 0.1 eV, is highest (1.20) at +1.40 eV. Within 1.5 eV of the Fermi level it is lowest (0.21) at −0.05 eV."]}, "run_times": {"this_property": ["Our DFT code, r²SCAN single point with density of states (11 atoms, 9×9×9 k-mesh, 16×16×16 k-mesh for the density of states): 38 s on 16 vCPUs (AMD EPYC)."]}}